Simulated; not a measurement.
{"formula": "Ca6Ag2Zn", "space_group": "Fmmm", "property": "orbital make-up of the electronic states", "method": {"name": "r²SCAN, with Löwdin's projections of the states", "program": "our DFT code", "known_error": "In our tests on 61 crystals, our DFT code and VASP agreed within 0.05 eV on a centre and 1 point on a share nine times in ten, but another choice of orbitals often changes a share by 10 to 60% of itself, and typically moves a centre by 0.1 eV, or by 0.3 for an early metal's d and 0.7 for a metal's p."}, "notes": ["Our DFT code projects the states on free atoms' orbitals, made orthogonal by Löwdin's method, and our own script averages over energy, so counts and shares are approximate.", "A shell's centre is the mean energy of the middle 80% of its filled states, over all its element's atoms, and its marks are the means around their 10% and 90% points. Its count includes its share of the bonds, so a formally empty shell has one too.", "In our tests against measurement (in arXiv:1505.05245 and arXiv:2007.11150), r²SCAN put the d states of Zn and Cd 1.6 to 3.2 eV too high.", "Energies are from the Fermi level, and states are counted down to −12 eV, or −17 for Zn 3d. A shell may have gaps between its marks, so its centre is a mean and needn't be a level. Weight in a distant band can pull a mark far out, and the centre too.", "Densities of states are of both spins, and are converged to about 5%, except beside narrow peaks and in dips. Those at the Fermi level are averaged over about 0.1 eV, so beside a steep edge they take in its tail.", "The rest of the states lies in shells that aren't named, such as most elements' outer s, or in no orbital, as between the atoms. Most metals' empty p shells aren't projected on, so their neighbours' counts and shares take in part of that weight.", "The empty d shell of Ca is projected on for the shares, and not for the counts.", "The d shell of Ca is wide enough to take in part of the neighbours' states, so its weight at the Fermi level can be too high."], "values": {"filled_shells": {"Ag 4d": {"electrons_per_atom": 9.9, "centre_eV": -4.95, "lower_mark_eV": -5.1, "upper_mark_eV": -4.8}, "Zn 3d": {"electrons_per_atom": 10.0, "centre_eV": -7.15, "lower_mark_eV": -7.2, "upper_mark_eV": -7.1}}, "states_at_the_fermi_level_per_eV_per_atom": 0.83, "mean_states_per_eV_per_atom_in_ranges_from_the_fermi_level": {"−1.5 to 0 eV": 0.56, "−0.3 to 0 eV": 0.9, "0 to 0.3 eV": 0.81, "0 to 1.5 eV": 0.84}, "shares_at_the_fermi_level_percent": {"Ca 3d": 60, "Ag 4d": 1, "the rest": 39}, "states_at_the_fermi_level_per_eV_per_atom_of_its_element": {"Ca 3d": 0.75, "Ag 4d": 0.039, "Zn 3d": 0.005}}, "structure": {"cell": {"a": 5.267, "b": 13.275, "c": 15.78}, "sites": [["Ca", "8h", 0, 0.3655, 0], ["Ca", "16m", 0, 0.1342, 0.1664], ["Ag", "8i", 0, 0, 0.3347], ["Zn", "4a", 0, 0, 0]], "relaxed_in": "r²SCAN", "starting_structure": "a calculated one from the Alexandria database"}, "ground_state": {"method": "r²SCAN", "program": "our DFT code", "energy_above_hull_meV_per_atom": 28, "magnetic_order": "none"}, "notes_on_the_results": {"notes": ["Within 1.5 eV of the Fermi level the density of states, per eV and atom and averaged over about 0.1 eV, is highest (1.52) at +1.35 eV. Within 1.5 eV of the Fermi level it is lowest (0.39) at −1.25 eV."]}, "run_times": {"this_property": ["Our DFT code, r²SCAN single point with density of states, 2 runs (9 atoms, 8×8×8 k-mesh, 14×14×14 k-mesh for the density of states): 44 to 60 s each on 16 vCPUs (AMD EPYC).", "Of these, the runs added for the analysis of the shells (methods run: r²SCAN) used 12 vCPU-minutes.", "Of these, the runs added for the analysis of the Fermi level (methods run: r²SCAN) used 16 vCPU-minutes.", "A calculation may also rest on runs that weren't added for it."]}}